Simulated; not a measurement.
{"formula": "GdIn3", "space_group": "Pm-3m", "property": "relaxed structure and ground state", "method": {"name": "r²SCAN+D4", "program": "dft", "in_general": "The crystal is relaxed with density functional theory in a plane-wave PAW code, using r²SCAN+D4, with spin. That is r²SCAN, a meta-GGA functional, with the D4 correction for dispersion forces. DFT starts from a learned potential's guess (PET-MAD or PET-OMat) where that lies near the starting structure, and from the starting structure too where the guess goes far. A few collinear magnetic orders are tried wherever a moment survives, and the relaxation keeps the starting symmetry unless such an order lowers it. All this is at 0 K, for perfectly ordered crystals, without zero-point energy, spin–orbit coupling or a Hubbard U. D4 adds an attraction between pairs of atoms, whose strength goes by their elements, their numbers of neighbours and their estimated charges, and a term for triples. For many elements the pairs' strength can change abruptly with the number of neighbours, which put steps of up to 40 meV per atom in the energies of their measured crystals as we scaled the cells. Such steps turned up with Be, Na, Mg, K, Ca, Cr, Mn, Fe, Co, Ni, Rb, Sr, Tc, Ru, Pd, In, Sn, Cs, Ba, Eu, Re, Os, Tl and Pb, though seldom with some of them. Smaller ones, of up to about 7 meV per atom, also turned up with some of the other elements, most often Mo and W."}, "notes": ["The dispersion term of r²SCAN+D4 can change abruptly with an atom's number of neighbours. As we scaled measured crystals' cells, this put steps of up to 8 meV per atom in the energies of some with In. We didn't check this crystal or its elements' references for such a step. One could make its cell and energy wrong."], "values": {"volume_Å3_per_atom": 24.54, "density_g_per_cm3": 8.49, "formation_energy_eV_per_atom": -0.538, "band_gap_eV": 0.0, "magnetic_order": "antiferromagnetic", "net_spin_moment_μB_per_formula_unit": 0.0, "largest_atomic_spin_moment_μB": 7.22}, "structure": {"cell": {"a": 4.613}, "sites": [["Gd", "1a", 0, 0, 0], ["In", "3c", 0, 0.5, 0.5]], "relaxed_in": "r²SCAN+D4", "starting_structure": "a calculated one from the Materials Project", "before_relaxation": {"space_group": "Pm-3m", "cell": {"a": 4.639}, "sites": [["Gd", "1a", 0, 0, 0], ["In", "3c", 0, 0.5, 0.5]]}}, "notes_on_the_results": {"notes": ["Relaxed GdIn₃: space group Pm-3m, 4 atoms in the primitive cell, 24.54 Å³ per atom, 8.49 g/cm³", "Neighbours: Gd has 12 In at 3.26 Å [cuboctahedron]. In has 4 Gd at 3.26 Å and 8 In at 3.26 Å [cuboctahedron].", "Formation energy: −0.538 eV per atom, from ferromagnetic hcp Gd (space group P6_3/mmc) and fcc In (space group Fm-3m, not its usual form).", "Magnetism: antiferromagnetic, with no net moment. Spins are opposed in 2/3 of the Gd–Gd pairs at 4.61 Å and in 2/3 at 6.52 Å. The spins form alternating (110) layers, 3.3 Å apart. The moments within atomic spheres, whose radii are about 0.4 of each atom's shortest bond and so grow with it, are Gd ±7.22 μB.", "This is the lowest state found from four collinear starts. On the structure relaxed from parallel spins, rougher runs with fewer k-points give the states these energies in meV per Gd, by the share of Gd–Gd pairs that are opposed: this order (2/3 at 4.61 Å), −28; 1/3 at 4.61 Å, −23; all at 4.61 Å, −3.5; parallel, 0. With the full k-points, and relaxed only where that promised a gain, this state lies 31 meV per Gd below parallel spins. Relaxing this order promised next to no gain, so its structure is the one to which the parallel start relaxed.", "Band gap (r²SCAN+D4): none, so it is a metal. The density of states at the Fermi level, averaged over about 0.1 eV, is 0.45 per eV per atom."]}, "run_times": {"this_calculation": ["r²SCAN+D4 single point, 7 runs (spin-polarised): from 4 s (4 atoms, 5×5×5 k-mesh) to 15 s (8 atoms, 448 k-points) on 4 vCPUs (AMD EPYC), summing to 47 s.", "r²SCAN+D4 relaxation (4 atoms, 500 k-points, spin-polarised, 4 steps): 8 s on 4 vCPUs (AMD EPYC).", "r²SCAN+D4 relaxation (4 atoms, 2,000 k-points, spin-polarised, 4 steps): 8 s on 16 vCPUs (AMD EPYC).", "r²SCAN+D4 single point with band energies (8 atoms, 448 k-points, bands at 128 k-points, spin-polarised): 12 s on 16 vCPUs (AMD EPYC).", "Together these used 9.0 vCPU-minutes."]}}